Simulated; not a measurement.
{"formula": "Dy2NiAs2", "space_group": "P6_3/mmc", "property": "relaxed structure and formation energy", "method": {"name": "r²SCAN", "program": "our DFT code", "known_error": "On compounds of trivalent lanthanides with 4f in the core in our tests, it missed measured volumes by 1.5% and five formation enthalpies by 0.1 eV per atom on average. Its competing phases and elements may have used one too. Put on one zero, their energies agreed within 0.13 meV per atom in nine of ten, but about one magnetic run in fifty ended in another state."}, "notes": ["A learned potential took the relaxation's first steps, and DFT finished it. No distortion of lower symmetry was looked for, except any that an order of spins or orbitals brings, so the crystal may be unstable against one.", "The hull is built from a list of measured and predicted phases of these elements, in the same method. Most of those were relaxed by a learned potential and then loosely by DFT, which in a few left the potential's cell as it was.", "The states at the Fermi level are averaged over about 0.1 eV.", "A label such as As1 counts that element's sites, in the structure's order.", "Dy is calculated as trivalent, with its 4f electrons held in the core, so their moment and levels are left out. Its PAW file is pslibrary's, regenerated with an added f projector that was set by agreement with VASP.", "Holding 4f in the core leaves false steps in formation energy from one lanthanide to the next. The energy above the hull mostly cancels these steps. A frozen 4f shell overstates the lanthanides' contraction."], "values": {"formation_energy_eV_per_atom": -1.429, "energy_above_hull_meV_per_atom": 27, "band_gap_eV": 0.0, "states_at_fermi_level_per_eV_per_atom": 0.23, "unenhanced_sommerfeld_coefficient_mJ_per_K2_per_mol_of_atoms": 0.54, "density_g_per_cm3": 8.67, "volume_Å3_per_atom": 20.43, "magnetic_order_without_4f_moments": "none", "dimensions_of_bonding": 3, "is_polar": false, "nearest_neighbours_Å": {"Ni–As": 2.35, "Dy–As": 2.88}, "neighbours": {"Dy": "6 As (3 at 2.88 and 3 at 3.01 Å) and 3 Ni at 3.01 Å [DyAs₆ octahedron, angles 85 to 93°]", "Ni": "3 As at 2.35 Å and 6 Dy at 3.01 Å [NiAs₃ trigonal plane]", "As1": "6 Dy at 2.88 Å", "As2": "3 Ni at 2.35 Å and 6 Dy at 3.01 Å"}, "shortest_distances_of_other_pairs_Å": {"Dy–Dy": 3.77}, "lowest_mixture_of_other_formulas": [{"formula": "DyAs", "space_group": "Fm-3m", "share_of_atoms": 0.8, "formation_energy_eV_per_atom": -1.82, "structure_is_from": "the Materials Project"}, {"formula": "Ni", "share_of_atoms": 0.2}], "energy_above_that_mixture_meV_per_atom": 27}, "structure": {"cell": {"a": 4.073, "c": 14.223}, "sites": [["Dy", "4f", "1/3", "2/3", 0.6175], ["Ni", "2b", 0, 0, 0.25], ["As", "2a", 0, 0, 0], ["As", "2c", "1/3", "2/3", 0.25]], "relaxed_in": "r²SCAN", "before_relaxation": {"source": "a calculated one from the Materials Project", "space_group": "P6_3/mmc", "cell": {"a": 4.075, "c": 14.225}, "sites": [["Dy", "4f", "1/3", "2/3", 0.6175], ["Ni", "2b", 0, 0, 0.25], ["As", "2a", 0, 0, 0], ["As", "2c", "1/3", "2/3", 0.25]]}}, "notes_on_the_results": {"notes": ["Through its 6 As, Dy shares a face with 1 Dy, edges with 9 Dy and 3 Ni, and corners with 9 Dy (Dy–As–Dy 134 to 180°) and 3 Ni. Through its 3 As, Ni shares edges with 6 Dy, and corners with 6 Dy and 6 Ni (Ni–As–Ni 120°).", "The formation energy is relative to hcp Dy (taken without spin, though weak 5d moments would lower that metal by about 20 meV per atom in r²SCAN with 4f frozen), ferromagnetic fcc Ni and black As (not its usual form).", "Another structure of this formula, one from the Materials Project in space group P6_3mc, is level with the crystal, and has nearly the same volume.", "The relaxed crystal is itself among the listed phases, one from the Materials Project, and the Materials Project or the COD lists a sample in its space group.", "No lower state came from starting with parallel spins.", "Its electrons could fill whole bands, but these overlap the next by at least 1.03 eV."]}, "run_times": {"relaxation_and_ground_state": ["Our DFT code, r²SCAN single point, 5 runs (10 atoms): from 8 s (243 k-points, light settings) to 19 s (576 k-points) on 4 vCPUs (AMD EPYC), summing to 74 s.", "Our DFT code, r²SCAN relaxation (10 atoms, 243 k-points, 5 steps): 10 s on 16 vCPUs (AMD EPYC).", "Our DFT code, r²SCAN single point with band energies (10 atoms, 300 k-points, bands at 108 k-points): 11 s on 16 vCPUs (AMD EPYC).", "Together these used 11 vCPU-minutes."]}}